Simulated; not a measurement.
{"formula": "C2H8CuMoN2O4", "space_group": "P2_1/c", "property": "Bader charges", "method": {"name": "r²SCAN+rVV10, with Bader's analysis of the density", "program": "our DFT code", "known_error": "In our tests on over 100 crystals, our DFT code's and VASP's mean charges of an element differed by 0.01 e in the median, and by about 0.3 e at most, in perchlorates, where our DFT code's match a calculation with all the electrons."}, "notes": ["Sites are numbered by element in the order of the structure's list, and are given only where an element's atoms differ by 0.05 e or more.", "A Bader charge is not an oxidation state: in a salt it's usually smaller, and in an alloy it also counts how the atoms share the space.", "Our own script averages the atoms' charges, and gives any maximum of the density on a bond between two like atoms of a non-metal or metalloid to those atoms.", "The remaining notes are on the crystal's structure and ground state.", "r²SCAN binds monovalent Cu in oxides too weakly against divalent Cu and the metal, by about 0.1 eV for each Cu atom in our test against measurement. So it makes Cu₂O unstable against CuO and Cu, though the real one is stable.", "Without a U, the gap in r²SCAN+rVV10 of a compound with moments on an open d shell can be several times too narrow.", "r²SCAN+rVV10 can choose the wrong magnetic order, or give one to a crystal that really has none."], "caution": "The crystal's structure or ground state is in some doubt; see the notes after the results.", "structure": {"cell": {"a": 9.72, "b": 9.336, "c": 7.617, "beta": 109.07}, "sites": [["N", "4e", 0.1605, 0.1812, 0.1925], ["N", "4e", 0.3369, 0.5525, 0.7464], ["H", "4e", 0.0874, 0.2226, 0.0743], ["H", "4e", 0.1394, 0.2301, 0.3004], ["H", "4e", 0.3171, 0.1899, 0.0591], ["H", "4e", 0.3538, 0.1915, 0.7499], ["H", "4e", 0.3568, 0.5778, 0.6256], ["H", "4e", 0.3737, 0.6357, 0.8362], ["H", "4e", 0.3981, 0.0956, 0.4616], ["H", "4e", 0.5168, 0.0931, 0.3246], ["Cu", "4e", 0.1231, 0.5302, 0.6964], ["Mo", "4e", 0.1758, 0.6006, 0.2234], ["C", "4e", 0.3126, 0.2018, 0.1999], ["C", "4e", 0.4039, 0.0857, 0.3215], ["O", "4e", 0.0841, 0.0045, 0.8487], ["O", "4e", 0.0825, 0.7331, 0.6507], ["O", "4e", 0.1849, 0.5075, 0.0281], ["O", "4e", 0.351, 0.6367, 0.3746]], "relaxed_in": "r²SCAN+rVV10", "starting_structure": "a measured one from the Crystallography Open Database"}, "values": {"mean_charges_e": {"N": -1.13, "H": 0.24, "Cu": 1.19, "Mo": 2.68, "C": 0.34, "O": -1.05}, "charges_of_unlike_sites_e": {"H1": 0.46, "H2": 0.42, "H3": 0.02, "H4": 0.03, "H5": 0.45, "H6": 0.43, "H7": 0.04, "H8": 0.06, "O1": -1.08, "O2": -1.08, "O3": -1.03, "O4": -1.02}, "mean_basin_volumes_Å3": {"N": 11.8, "H": 4.6, "Cu": 9.7, "Mo": 11.3, "C": 7.5, "O": 16.8}}, "ground_state": {"method": "r²SCAN+rVV10", "program": "our DFT code", "energy_above_hull_meV_per_atom": 121, "magnetic_order": "ferromagnetic", "kind_of_order_is_decided_in_this_method": false}, "notes_on_the_results": {"notes": ["The remaining notes are on the crystal's structure and ground state.", "The magnetic order is undecided, since the lowest states are too close to rank with confidence."]}, "run_times": {"this_property": ["Our DFT code, r²SCAN+rVV10 single point with Bader charges (72 atoms, 60 k-points, spin-polarised): 2.2 min on 16 vCPUs (AMD EPYC)."]}}